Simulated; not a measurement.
{"formula": "TaNb4W3", "space_group": "Pmna", "property": "Bader charges", "method": {"name": "r²SCAN, with Bader's analysis of the density", "program": "our DFT code", "known_error": "In our tests on over 100 crystals, our DFT code's and VASP's mean charges of an element differed by 0.01 e in the median, and by about 0.3 e at most, in perchlorates, where our DFT code's match a calculation with all the electrons."}, "notes": ["Sites are numbered by element in the order of the structure's list, and are given only where an element's atoms differ by 0.05 e or more.", "A Bader charge is not an oxidation state: in a salt it's usually smaller, and in an alloy it also counts how the atoms share the space.", "Our own script averages the atoms' charges, and gives any maximum of the density on a bond between two like atoms of a non-metal or metalloid to those atoms.", "Electrons between the atoms, as in an electride, count as an atom's unless the density has a maximum there.", "The values leave out spin–orbit coupling."], "structure": {"cell": {"a": 6.462, "b": 6.49, "c": 6.503}, "sites": [["Ta", "2a", 0, 0, 0], ["Nb", "2b", 0.5, 0, 0], ["Nb", "2c", 0.5, 0.5, 0], ["Nb", "4g", 0.25, 0.2547, 0.25], ["W", "2d", 0, 0.5, 0], ["W", "4g", 0.25, 0.7468, 0.25]], "relaxed_in": "r²SCAN", "starting_structure": "a calculated one from the Alexandria database"}, "values": {"mean_charges_e": {"Ta": 0.31, "Nb": 0.41, "W": -0.65}, "charges_of_unlike_sites_e": {"Nb1": 0.45, "Nb2": 0.48, "Nb3": 0.36, "W1": -0.53, "W2": -0.71}, "mean_basin_volumes_Å3": {"Ta": 16.6, "Nb": 15.5, "W": 19.3}}, "ground_state": {"method": "r²SCAN", "program": "our DFT code", "energy_above_hull_meV_per_atom": 28, "magnetic_order": "none"}, "run_times": {"this_property": ["Our DFT code, r²SCAN single point with Bader charges (16 atoms, 320 k-points): 30 s on 16 vCPUs (Intel Xeon)."]}}